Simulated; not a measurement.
{"formula": "CsPbSn", "space_group": "P4/nmm", "property": "relaxed structure and formation energy", "method": {"name": "r²SCAN", "program": "dft", "known_error": "On alloys and other crystals with few anions or none in our tests, it missed measured formation enthalpies by 0.05 eV per atom and volumes by 1.5% on average. Its competing phases and elements may have used any of our builds. Put on one zero, their energies agreed within 0.13 meV per atom in nine of ten, but about one magnetic run in fifty ended in another state."}, "notes": ["A learned potential took the relaxation's first steps, and DFT finished it. No distortion of lower symmetry was looked for, except any that an order of spins or orbitals brings, so the crystal may be unstable against one.", "The hull is built from a list of measured and predicted phases of these elements, in the same method. Most of those were relaxed by a learned potential and then loosely by DFT, which in a few left the potential's cell as it was.", "Without spin–orbit coupling, which lowers free atoms of Tl, Pb, Bi and Po, the cohesive energy is too high.", "The states at the Fermi level are averaged over about 0.1 eV.", "The formation energy is relative to bcc Cs, fcc Pb and grey Sn.", "Our list of phases has no other structure of this formula, so none was compared.", "r²SCAN puts grey tin, the reference for Sn, about 0.1 eV per atom too far below white tin, the metal (against the real difference in Mehl et al., arXiv:2010.07168). So a metal's formation energy can be about 0.1 eV too high for each Sn atom, as our fit to measured intermetallics also finds, with a wide scatter. That changes its energy above the hull only where elemental Sn is a competing phase."], "structure": {"origin_choice": 2, "cell": {"a": 5.331, "c": 8.935}, "sites": [["Cs", "2c", 0.25, 0.25, 0.3353], ["Pb", "2a", 0.75, 0.25, 0], ["Sn", "2c", 0.25, 0.25, 0.8124]], "relaxed_in": "r²SCAN", "before_relaxation": {"source": "a calculated one from the Alexandria database", "space_group": "P4/nmm", "origin_choice": 2, "cell": {"a": 5.359, "c": 8.947}, "sites": [["Cs", "2c", 0.25, 0.25, 0.3367], ["Pb", "2a", 0.75, 0.25, 0], ["Sn", "2c", 0.25, 0.25, 0.8086]]}}, "values": {"formation_energy_eV_per_atom": -0.302, "energy_above_hull_meV_per_atom": 26, "cohesive_energy_eV_per_atom": 2.56, "band_gap_eV": 0.0, "states_at_fermi_level_per_eV_per_atom": 0.21, "unenhanced_sommerfeld_coefficient_mJ_per_K2_per_mol_of_atoms": 0.5, "density_g_per_cm3": 6.0, "volume_Å3_per_atom": 42.33, "magnetic_order": "none", "formation_energy_with_spin_orbit_eV_per_atom": -0.302, "band_gap_with_spin_orbit_eV": 0.0, "states_at_fermi_level_with_spin_orbit_per_eV_per_atom": 0.24, "dimensions_of_bonding": 3, "is_polar": false, "nearest_neighbours_Å": {"Pb–Sn": 3.15, "Cs–Sn": 3.99}, "neighbours": {"Cs": "6 Sn (4 at 3.99, 1 at 4.26 and 1 at 4.67 Å), 4 Pb at 4.01 Å and 4 Cs at 4.78 Å", "Pb": "4 Sn at 3.15 Å, 4 Pb at 3.77 Å and 4 Cs at 4.01 Å", "Sn": "4 Pb at 3.15 Å and 5 Cs (4 at 3.99 and 1 at 4.26 Å) [1 more Cs at 4.67 Å]"}, "lowest_mixture_of_other_formulas": [{"formula": "Cs4Pb9", "space_group": "P2_1/c", "share_of_atoms": 0.481, "formation_energy_eV_per_atom": -0.332, "structure_is_from": "the Materials Project"}, {"formula": "CsSn", "space_group": "P-43n", "share_of_atoms": 0.308, "formation_energy_eV_per_atom": -0.419, "structure_is_from": "the Materials Project"}, {"formula": "Cs4Sn23", "space_group": "Pm-3n", "share_of_atoms": 0.21, "formation_energy_eV_per_atom": -0.189, "structure_is_from": "the Materials Project"}], "energy_above_that_mixture_meV_per_atom": 26}, "notes_on_the_results": {"notes": ["The values with spin–orbit coupling rest on a further run, with no atom moved. All the others leave it out. The coupling's change in the states at the Fermi level is only rough, above all near a band's edge, since its tetrahedra aren't corrected for the bands' curvature.", "The relaxed crystal is itself among the listed phases, one from Alexandria.", "No moments survive from a start with parallel spins."]}, "run_times": {"relaxation_and_ground_state": ["The learned potential PET-MAD, first guess at the structure, which DFT may not use (6 atoms): 11 s on 4 vCPUs (AMD EPYC).", "r²SCAN single point, 3 runs (6 atoms): from 13 s (128 k-points, light settings) to 19 s (128 k-points, spin-polarised, light settings) on 4 vCPUs (Intel Xeon), summing to 48 s.", "r²SCAN relaxation (6 atoms, 150 k-points, 6 steps): 33 s on 4 vCPUs (Intel Xeon).", "r²SCAN relaxation (6 atoms, 384 k-points, 5 steps): 13 s on 16 vCPUs (Intel Xeon).", "r²SCAN single point with band energies (6 atoms, 192 k-points, bands at 108 k-points): 23 s on 4 vCPUs (Intel Xeon).", "r²SCAN single point with density of states (6 atoms, 72 k-points, 576-point k-mesh for the density of states): 14 s on 4 vCPUs (Intel Xeon).", "r²SCAN+SOC single point with density of states (6 atoms, 72 k-points, 576-point k-mesh for the density of states): 26 s on 16 vCPUs (Intel Xeon).", "Together these used 19 vCPU-minutes."]}}